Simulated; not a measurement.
{"formula": "Na5Sr3", "space_group": "P4/mmm", "property": "optical response and colour of a metal", "method": {"name": "r²SCAN", "program": "dft", "known_error": "In our tests on 21 metals, its reflectance near 633 nm missed the measured one by 4 percentage points in the median, but by 19 to 28 in copper, TiN and AuAl₂, and in an earlier test by 38 in VN."}, "notes": ["The spectrum is that of independent particles, without local fields or spin–orbit coupling. The free electrons' damping isn't calculated, but taken as 0.1 eV. The transitions between bands are smeared by 0.1 eV, and their lifetimes, which would smooth peaks and dips, are left out.", "A reflectance is a flat surface's at normal incidence, and the colour is that of its mirror reflection in daylight. They and ε are means over polarisations. The film is free-standing and has that mean ε, and the sunlight is AM1.5G. The sphere is far smaller than the wavelength, and a value for a range is a mean over photon energy.", "The lowest plasmon is taken as the first energy at which ε₁ rises through zero with an ε₂ under 2, or under 5 if that zero is sharp. The strongest peak of energy loss can lie far higher."], "values": {"unscreened_plasma_energy_of_free_electrons_eV": 3.94, "polarisation_of_plasmon_and_onset": "none, as they are those of the mean ε", "lowest_plasmon_eV": 5.45, "interband_onset_eV": null, "reflectance_percent": {"450 nm": 80, "550 nm": 85, "633 nm": 87, "650 nm": 86}, "permittivity_at_633_nm": {"ε1": -8.6, "ε2": 2.1}, "interband_ε2": {"0.5 eV": 45, "0.75 eV": 25, "1 eV": 12, "1.25 eV": 8.8, "1.5 eV": 4.5, "2 eV": 1.8, "3 eV": 0.8, "5 eV": 0.76}, "plasmonic_quality_−ε1/ε2_at_633_nm": 4.0, "colour_CIELAB": {"L*": 94, "a*": 0, "b*": 3, "C*": 3}, "sunlight_absorbed_by_an_opaque_piece_percent": 16, "daylight_through_a_10_nm_film_percent": 74, "width_of_hyperbolic_range_eV": 0.0, "absorption_of_a_small_sphere_in_water_um2_per_um3": {"400 to 700 nm": 125, "700 to 1350 nm": 4.2}, "mean_interband_ε2_from_800_to_2500_nm": 17}, "structure": {"cell": {"a": 4.288, "c": 19.532}, "sites": [["Na", "1a", 0, 0, 0], ["Na", "2g", 0, 0, 0.2092], ["Na", "2h", 0.5, 0.5, 0.1072], ["Sr", "1b", 0, 0, 0.5], ["Sr", "2h", 0.5, 0.5, 0.3422]], "relaxed_in": "r²SCAN", "starting_structure": "a calculated one from the Alexandria database"}, "ground_state": {"method": "r²SCAN", "program": "dft", "energy_above_hull_meV_per_atom": 15, "magnetic_order": "none"}, "notes_on_the_results": {"notes": ["The free electrons' plasma energy is 3.94 eV (4.0 across c and 3.9 along c). With the transitions between bands, the lowest plasmon lies at 5.45 eV, where the mean ε₁ rises through zero and ε₂, with the free electrons' part, is 0.76. By axis, the lowest plasmons are: 5.25 eV across c and 4.59 eV along c.", "Up to 8 eV, the mean ε₂ of the transitions between bands has a local peak of 0.82 at 5.9 eV. It is already over 1 at 0.3 eV, the lowest energy that is looked at, so no onset is given. But it falls under 1 higher up. Counting only energies below 5 eV, it stays there longest from 2.67 eV, and that stretch lasts up to 21 eV, as far as is looked. A clear window, in which it stays under 1 just above the plasmon, is looked for only where the plasmon lies under 5 eV.", "At 633 nm, depending on the polarisation, it reflects 85% across c and 90% along c, a contrast of 5 points.", "Between 0.5 and 5 eV, a small sphere of it in water absorbs with its most prominent peak at 2.80 eV, where its cross-section for each volume is 309 μm² per μm³ and ε is −3.3 + 0.86i. The sphere's plasmon needs ε₁ near −3.5 and a small ε₂.", "From 5.25 eV to 5.87 eV, ε₁ is negative for one polarisation and positive for another, and that is the widest of several such stretches. But to count as hyperbolic it has to be larger in size than ε₂ in both, and no such range is 0.05 eV wide. Within that stretch it comes nearest at 5.48 eV, where ε is 0.12 + 0.78i across c and −0.21 + 0.78i along c.", "The remaining notes are on the crystal's structure and ground state.", "The crystal's relaxation began in space group Cmmm with 8 atoms in the primitive cell, and ended within 0.03 Å of the higher symmetry of space group P4/mmm."]}, "run_times": {"this_property": ["r²SCAN single point with independent-particle optics (8 atoms, 196 k-points, 108 empty bands, k·p interpolation between the k-points): 15 min on 4 vCPUs (AMD EPYC)."]}}